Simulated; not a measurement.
{"formula": "Y2W2O7", "space_group": "C2/m", "property": "surface energy and band edges", "of": {"face": "(0 0 1)", "terminations": ["2 O, with O at 0.08 Å beneath it as cut", "3 O, with YW3 at 0.63 Å, 3 O at 1.27 Å and 3 O at 2.68 Å beneath it as cut"]}, "method": {"name": "r²SCAN+U (U = 3 eV on W) on a slab", "program": "dft"}, "notes": ["The cut breaks 8.9 Y–O (2.27 to 2.42 Å) and 6.6 W–O (2.09 to 2.13 Å) bonds per nm², for the two new faces together.", "The slab's two sides differ, so its energy and stress are their means, and any pair of numbers is in the order of the terminations.", "In the slab, the orbitals that have a U started from the crystal's own filling. The free atoms were slightly shaken. The outer ions' other fillings weren't searched, and one may lie lower.", "The slab is bare and stoichiometric. A learned potential (PET-OMat) chose its cut and starting positions, from which r²SCAN+U relaxed it, with its middle held.", "The values leave out spin–orbit coupling.", "The remaining notes are on the crystal's structure and ground state.", "The gap in r²SCAN+U may be too narrow, but a U on Mo or W can also open a gap in a crystal that is really a metal.", "The magnetic orders were compared without spin–orbit coupling, which is strong on W, and can change which is lowest.", "r²SCAN+U can choose the wrong magnetic order, or give one to a crystal that really has none."], "caution": "Some of these results are doubtful; see the notes after them.", "structure": {"cell": {"a": 12.416, "b": 7.274, "c": 7.307, "beta": 123.97}, "sites": [["Y", "2a", 0, 0, 0], ["Y", "2c", 0, 0, 0.5], ["Y", "4e", 0.25, 0.25, 0], ["W", "2b", 0, 0.5, 0], ["W", "2d", 0, 0.5, 0.5], ["W", "4f", 0.25, 0.25, 0.5], ["O", "4i", 0.1243, 0, 0.8749], ["O", "4i", 0.1628, 0, 0.3929], ["O", "4i", 0.4094, 0, 0.1522], ["O", "8j", 0.1199, 0.2929, 0.1621], ["O", "8j", 0.1309, 0.2753, 0.6039]], "relaxed_in": "r²SCAN+U (U = 3 eV on W)", "starting_structure": "a calculated one from the Alexandria database", "slab": {"atoms": 88, "thickness_A": 12.1, "surface_cell": {"a": 7.27, "b": 12.42, "gamma": 90.0}}}, "values": {"mean_surface_energy_J_per_m2": null, "ionisation_energy_eV": null, "electron_affinity_eV": null}, "ground_state": {"method": "r²SCAN+U", "program": "dft", "energy_above_hull_meV_per_atom": 52, "magnetic_order": "antiferromagnetic", "kind_of_order_is_decided_in_this_method": false}, "notes_on_the_results": {"notes": ["Those differ slightly, which adds to the error of any difference between the runs, and can by itself fail a check.", "The slab, or the cell that it's set against, may not have kept the crystal's state of spins and orbitals. So its figures are unreliable, and none is given as a value.", "The remaining notes are on the crystal's structure and ground state.", "Another structure of this formula, one from the Materials Project in space group I4_1/a, lies 5 meV per atom below the crystal.", "The lowest calculated mixture of competing phases rests on the fitted energy of W, with which that metal's compounds are usually off by 0.1 eV for each of its atoms, and seldom by over 0.3. Alloys and other metal-rich compounds of W are left out in r²SCAN+U, and one of them might lower the mixture.", "The magnetic order is undecided, since the lowest states are too close to rank with confidence.", "In its magnetic order, a distortion shifts atoms by up to 0.05 Å, which is averaged out in the structure that is given.", "The ground state's band edges weren't searched for again with spin–orbit coupling, so its gap with that may be too wide."], "on_the_method": {"known_error": "None applies, since it gives no value."}}, "run_times": {"this_property": ["The learned potential PET-OMat, first guess at the structure, which DFT may not use (44 atoms): 8 s on 4 vCPUs (AMD EPYC).", "The learned potential PET-OMat, screening and relaxations of candidate slabs, 6 runs: from 12 s (at most 96 atoms) to 7.7 min (at most 96 atoms, 7 faces) on 16 vCPUs, summing to 27 min.", "r²SCAN+U single point, 11 runs (spin-polarised): from 23 s (44 atoms, 3×3×3 k-mesh) to 17 min (132 atoms, 6 k-points, cell with vacuum) on 16 vCPUs, summing to 59 min.", "r²SCAN+U relaxation in a fixed cell, 5 runs (spin-polarised): from 1.9 min (44 atoms, 28 k-points, 7 steps) to 22 min (88 atoms, 6 k-points, cell with vacuum, 19 steps) on 16 vCPUs (Intel Xeon), summing to 55 min.", "r²SCAN+U single point, 3 runs (132 atoms, spin-polarised, cell with vacuum): from 22 min (6 k-points) to 3.5 h (40 k-points) on 32 vCPUs (Intel Xeon), summing to 4.4 h.", "r²SCAN+U single point (88 atoms, 9 k-points, spin-polarised, cell with vacuum): 34 min on 16 vCPUs (Intel Xeon).", "r²SCAN+U single point, with its SCF unconverged, 2 runs (132 atoms, 6 k-points, spin-polarised, cell with vacuum): 48 to 72 min each on 32 vCPUs (Intel Xeon).", "r²SCAN+U single point, out of memory (132 atoms, 6 k-points, spin-polarised, cell with vacuum): 12 s on 32 vCPUs (Intel Xeon).", "r²SCAN+U single point with band energies (44 atoms, 15 k-points, bands at 1 k-point, spin-polarised): 30 s on 16 vCPUs (Intel Xeon).", "HSE06 single point with band energies, 2 runs (44 atoms, 15 k-points, bands at 2 k-points, spin-polarised): 64 s to 2.8 min each on 32 vCPUs.", "PBEsol+U single point, 2 runs (44 atoms, 4 k-points, spin-polarised): 17 to 34 s each on 4 vCPUs (Intel Xeon 6975P-C).", "PBEsol+U search for the lowest filling of the orbitals (44 atoms, 4 k-points, spin-polarised, light settings): 4.2 min on 4 vCPUs (Intel Xeon 6975P-C).", "Together these used 255 vCPU-hours.", "These runs were for 7 cuts of its faces together."]}}